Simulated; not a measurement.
{"formula": "Tl3At2Br", "space_group": "Immm", "property": "relaxed structure and formation energy", "method": {"name": "r²SCAN+rVV10", "program": "our DFT code", "known_error": "On compounds with a large volume per atom in our tests, it missed measured formation enthalpies by 0.06 eV per atom and volumes by 1.7% on average."}, "notes": ["A learned potential took the relaxation's first steps, and DFT finished it. No distortion of lower symmetry was looked for, except any that an order of spins or orbitals brings, so the crystal may be unstable against one.", "The values with spin–orbit coupling rest on a further run, with no atom moved. All the others leave it out. In our tests on six compounds, our DFT code and VASP differed by 0.01 eV per atom on average in the coupling's effect on the formation energy.", "The hull is built from a list of measured and predicted phases of these elements, in the same method. Most of those were relaxed by a learned potential and then loosely by DFT, which in a few left the potential's cell as it was.", "A label such as Tl1 counts that element's sites, in the structure's order.", "Our list of phases has no other structure of this formula, so none was compared.", "Nearly all the compounds of At from which the hull is built are copies of like elements' compounds, so a missing competing phase is likelier than usual.", "Spin–orbit coupling, left out unless a result names it, is strong in At. In our r²SCAN tests it raised four astatides' formation energies by 0.2 eV per At atom, lowered KAtF₄'s by as much, and narrowed the astatides' gaps by up to 0.9 eV.", "Astatine has no stable isotope, so this crystal is radioactive.", "Without spin–orbit coupling, the gap in r²SCAN+rVV10 of a halide of Tl or Pb is typically about 10% too narrow.", "With spin–orbit coupling a gap in r²SCAN+rVV10 is usually too narrow, so it needn't be nearer the real one than the gap without."], "structure": {"cell": {"a": 4.906, "b": 6.928, "c": 14.55}, "sites": [["Tl", "2a", 0, 0, 0], ["Tl", "4i", 0, 0, 0.3496], ["At", "4j", 0.5, 0, 0.1735], ["Br", "2d", 0.5, 0, 0.5]], "relaxed_in": "r²SCAN+rVV10", "before_relaxation": {"source": "a guess, made by putting other elements into another crystal's structure, with its cell estimated from like compounds, by learned potentials and a fit to DFT's volumes", "space_group": "Immm", "cell": {"a": 4.952, "b": 7.032, "c": 14.894}, "sites": [["Tl", "2a", 0, 0, 0], ["Tl", "4i", 0, 0, 0.3538], ["At", "4j", 0.5, 0, 0.1754], ["Br", "2d", 0.5, 0, 0.5]]}}, "values": {"formation_energy_eV_per_atom": -0.675, "energy_above_hull_meV_per_atom": 32, "band_gap_eV": 1.9, "gap_is_direct": true, "least_direct_gap_eV": 1.9, "density_g_per_cm3": 7.47, "volume_Å3_per_atom": 41.22, "magnetic_order": "none", "formation_energy_with_spin_orbit_eV_per_atom": -0.556, "band_gap_with_spin_orbit_eV": 1.35, "least_direct_gap_with_spin_orbit_eV": 1.35, "dimensions_of_bonding": 3, "is_polar": false, "nearest_neighbours_Å": {"Tl–Br": 3.29, "Tl–At": 3.48}, "neighbours": {"Tl1": "2 Br at 3.46 Å and 4 At at 3.52 Å [TlBr₂At₄ octahedron]", "Tl2": "2 Br at 3.29 Å and 4 At (2 at 3.48 and 2 at 3.55 Å) [TlBr₂At₄ octahedron, angles 86 to 97°]", "At": "6 Tl (2 at 3.48, 2 at 3.52 and 2 at 3.55 Å)", "Br": "6 Tl (4 at 3.29 and 2 at 3.46 Å)"}, "lowest_mixture_of_other_formulas": [{"formula": "TlAt", "space_group": "Cmcm", "share_of_atoms": 0.667, "formation_energy_eV_per_atom": -0.584, "structure_is_by_analogy": true}, {"formula": "TlBr", "space_group": "Pm-3m", "share_of_atoms": 0.333, "formation_energy_eV_per_atom": -0.954, "structure_is_from": "the Materials Project"}], "energy_above_that_mixture_meV_per_atom": 32}, "notes_on_the_results": {"notes": ["The formation energy is relative to hcp Tl, solid At₂ (a calculated form, as the solid has never been made) and solid Br₂.", "The relaxed crystal is itself among the listed phases, one built by analogy with a form of Tl₃I₂Br.", "No moments survive from a start with parallel spins.", "The band gap is direct, at the zone-boundary point k = (0.5, 0.5, 0). Here k is in the reciprocal axes of the conventional cell."]}, "run_times": {"relaxation_and_ground_state": ["The learned potential PET-MAD, first guess at the structure, which DFT may not use (6 atoms): 10 s on 4 vCPUs (Intel Xeon).", "Our DFT code, r²SCAN+rVV10 single point, 2 runs (6 atoms): 21 s (24 k-points) and 52 s (48 k-points, spin-polarised) on 4 vCPUs (Intel Xeon).", "Our DFT code, r²SCAN+rVV10 relaxation, unconverged (6 atoms, 48 k-points, 30 steps): 7.2 min on 4 vCPUs (Intel Xeon).", "Our DFT code, r²SCAN+rVV10 relaxation (6 atoms, 48 k-points, 2 steps): 36 s on 4 vCPUs (Intel Xeon).", "Our DFT code, r²SCAN+rVV10 relaxation (6 atoms, 160 k-points, 8 steps): 69 s on 16 vCPUs (Intel Xeon).", "Our DFT code, r²SCAN+rVV10 single point with band energies, 2 runs (6 atoms, 48 k-points): 22 s (bands at 10 k-points) and 36 s (bands at 42 k-points) on 4 vCPUs (Intel Xeon).", "Our DFT code, r²SCAN+rVV10+SOC single point with band energies (6 atoms, 24 k-points, bands at 8 k-points): 63 s on 4 vCPUs (Intel Xeon).", "Our DFT code, r²SCAN+rVV10+SOC single point with band energies (6 atoms, 24 k-points, with a search for the band edges over many further k-points): 3.0 min on 16 vCPUs (Intel Xeon).", "Together these used 1.8 vCPU-hours."]}}